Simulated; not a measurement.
{"formula": "Y3Co2Ni7", "space_group": "R-3m", "property": "electric field gradients and quadrupole couplings", "method": {"name": "r²SCAN", "program": "our DFT code", "known_error": "In our tests on 74 crystals, none a known magnet or with a U, 83 quadrupole couplings lay typically 10% from the measured ones, but small ones can be far off, and in four salts with nearly degenerate d orbitals Fe's Mössbauer splittings were mostly 1.6 to 3 times too large."}, "notes": ["The gradients are for atoms at rest. Vzz is the tensor's principal value of largest size. A coupling is the size of eQVzz/h, for the isotope's tabulated quadrupole moment Q (Stone, IAEA, INDC(NDS)-0833, 2021). A site's number counts its element's sites in the structure's order.", "The gradients are those of the magnetic state, whose order, uneven filling of the orbitals or slight distortion can give a site a gradient or an asymmetry that the structure's symmetry forbids. Where it makes a site's atoms differ, the largest is given. An NQR line leaves out the hyperfine field of that order, which would split it.", "The remaining notes are on the crystal's structure and ground state.", "r²SCAN puts the magnetic metals Cr, Fe and Co too low in energy beside many of their compounds, so one that has been made can seem unstable, most of all where that element is among its competing phases.", "r²SCAN can give a metal moments that are too large, or that the real one lacks, and can choose the wrong order."], "caution": "Some of these results are doubtful; see the notes after them.", "values": {"sites": {"Y1": {"Vzz_1e21_V_per_m2": 6.62, "asymmetry": 0.0}, "Y2": {"Vzz_1e21_V_per_m2": 0.48, "asymmetry": 0.0}, "Co": {"Vzz_1e21_V_per_m2": -3.55, "asymmetry": 0.0, "Vzz_axis": "along c", "isotope": "59Co", "quadrupole_coupling_size_MHz": 36.0, "highest_NQR_line_MHz": 7.72}, "Ni1": {"Vzz_1e21_V_per_m2": -2.51, "asymmetry": 0.0, "isotope": "61Ni", "quadrupole_coupling_size_MHz": 9.84, "highest_NQR_line_MHz": 4.92}, "Ni2": {"Vzz_1e21_V_per_m2": 2.77, "asymmetry": 0.98, "isotope": "61Ni", "quadrupole_coupling_size_MHz": 10.8, "highest_NQR_line_MHz": 6.23}}}, "structure": {"cell": {"a": 4.946, "c": 24.238}, "sites": [["Y", "3a", 0, 0, 0], ["Y", "6c", 0, 0, 0.1385], ["Co", "6c", 0, 0, 0.3311], ["Ni", "3b", 0, 0, 0.5], ["Ni", "18h", 0.1674, 0.8326, 0.2523]], "relaxed_in": "r²SCAN", "starting_structure": "a calculated one from the Alexandria database"}, "ground_state": {"method": "r²SCAN", "program": "our DFT code", "energy_above_hull_meV_per_atom": 31, "magnetic_order": "ferromagnetic"}, "notes_on_the_results": {"notes": ["By Löwdin's projections, Co's d orbitals hold 7.77 electrons, and dxy + dx²−y² − (dxz + dyz)/2 − dz² is +0.07, with z along the axis of Vzz. These counts move charge from anions to cations, so they compare only between sites with like neighbours, and to about 0.03 electron. A positive imbalance makes Vzz more positive, but uneven p orbitals, which aren't counted, often outweigh it.", "The gradient at Ni1 and Ni2 is less sure than the known error says. In our repeats of gradients over 0.3 × 10²¹ V/m² that passed our other checks, our DFT code's and VASP's sizes differed by over a quarter at 17 of 48 sites of Ni and 12 of 44 of Ir, against 4% of all others.", "At Y1, Y2, Ni1 and Ni2, a coarser mesh of k-points may change the gradient by up to a quarter, or by 0.04 × 10²¹ V/m² where it is small.", "Where the asymmetry is near 1, Vzz's sign and axis say little."]}, "run_times": {"this_property": ["Our DFT code, r²SCAN single point with electric field gradients, 2 runs (12 atoms, spin-polarised): 53 s (500 k-points) and 1.9 min (1,323 k-points) on 16 vCPUs (Intel Xeon).", "Our DFT code, r²SCAN single point (12 atoms, 512 k-points, spin-polarised): 54 s on 16 vCPUs (Intel Xeon).", "Together these used 60 vCPU-minutes."]}}